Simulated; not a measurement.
{"formula": "YMgCu2Si2", "space_group": "P-3m1", "property": "Bader charges", "method": {"name": "r²SCAN, with Bader's analysis of the density", "program": "our DFT code", "known_error": "In our tests on over 100 crystals, our DFT code's and VASP's mean charges of an element differed by 0.01 e in the median, and by about 0.3 e at most, in perchlorates, where our DFT code's match a calculation with all the electrons."}, "notes": ["A Bader charge is not an oxidation state: in a salt it's usually smaller, and in an alloy it also counts how the atoms share the space.", "Our own script averages the atoms' charges, and gives any maximum of the density on a bond between two like atoms of a non-metal or metalloid to those atoms.", "Electrons between the atoms, as in an electride, count as an atom's unless the density has a maximum there."], "structure": {"cell": {"a": 4.094, "c": 6.789}, "sites": [["Y", "1a", 0, 0, 0], ["Mg", "1b", 0, 0, 0.5], ["Cu", "2d", "1/3", "2/3", 0.3073], ["Si", "2d", "1/3", "2/3", 0.732]], "relaxed_in": "r²SCAN", "starting_structure": "a calculated one from the Alexandria database"}, "values": {"mean_charges_e": {"Y": 1.68, "Mg": 1.63, "Cu": -0.66, "Si": -1.0}, "mean_basin_volumes_Å3": {"Y": 15.4, "Mg": 5.4, "Cu": 16.8, "Si": 22.1}}, "ground_state": {"method": "r²SCAN", "program": "our DFT code", "energy_above_hull_meV_per_atom": 48, "magnetic_order": "none"}, "run_times": {"this_property": ["Our DFT code, r²SCAN single point with Bader charges (6 atoms, 1,125 k-points): 12 s on 4 vCPUs (AMD EPYC)."]}}